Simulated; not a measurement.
{"material": "Ni(001) on ZrO₂-ended BaZrO₃(001) (cubic perovskite structure)", "family": "metal films on oxides and halides", "design": {"metal": "Ni(001)", "substrate": "BaZrO3(001):ZrO2"}, "interface": "Ni(001) on ZrO₂-ended BaZrO₃(001) (cubic perovskite structure)", "metal_structure": "fcc", "model": "A clean film on a clean face, at 0 K. It is strained to a common cell with at least six of its atoms to a layer, and never to a smaller one or a multiple of that, even where the two lattices match, so it usually meets the face at many different sites. The work of adhesion is the work to part them, or twice the metal's surface energy if that is less. The contact angle follows from it by the Young–Dupré equation.", "method": "r²SCAN+rVV10 with PAW at 450 eV, in the DFT code. The learned potential PET-MAD searched for the face's reconstruction and the film's placing, and DFT relaxed the lowest that it found, with the ceramic's lower half held and the film's outer layers rigid. There is no dipole correction. Each material's crystal and surface energy, and an insulator's band edges, were calculated once beforehand, and aren't among this design's timed runs.", "check_against_measurements": {"summary": "The work of adhesion was compared with published wetting, mostly read at second hand (Harding 1970, Ogino 1973, Li 1992, Gladkikh 2015, and others). Nearly all is of liquid drops, whose works were divided by 0.78, the median ratio of the liquids' measured tensions to the calculated surface energies. On 46 pairs, changes were 0.73 J/m² off, against 0.84 for predicting none, but changes of substrate alone were no better than predicting none, and Fe, Co and Ni on silica came out about 1 J/m² too low. So the least change is supported only for a change of metal. A single contact angle, fitted to all pairs, does better, at 0.60. Pairs that reacted in the laboratory were left out, though some are allowed here, such as Ti on MgO. The angle was not scored, and the height and the barrier are unchecked. Three pairs that were found later, on Y₂O₃ and BaTiO₃, were missed by 0.4 to 0.6 J/m², and leave those figures nearly as they are. Only 16 of the listed crystals were compared, so the rest are unchecked, as are films of Sb, Bi and compounds.", "properties": {"work of adhesion": {"bar": "missed, with an error in a change of 0.73 J/m² where at most 0.45 was allowed, and 73% of signs right where 80% were needed", "least_change_taken_as_resolved": "0.8 J/m²"}}, "failed": {"a work of adhesion's change between two substrates": "an error in a change of 0.68 J/m², against a bar of 0.45 and 0.60 for predicting no change"}}, "warnings": ["The pair was screened for reactions by a potential with no spin, which can miss this metal's."], "work_of_adhesion_J_per_m2": 1.54, "work_to_part_J_per_m2": 1.54, "work_to_part_before_sides_relax_J_per_m2": 2.29, "work_to_part_by_PET_MAD_J_per_m2": 1.29, "given_back_as_sides_relax_J_per_m2": {"film": 0.48, "ceramic": 0.27}, "contact_angle_degrees": 118, "metal_surface_energy_J_per_m2": 2.91, "ceramic_surface_energy_mean_of_both_faces_J_per_m2": 1.36, "first_layer_above_highest_ceramic_atom_angstrom": 1.98, "first_layer_to_nearest_ceramic_atom": {"Ni–Ba": {"least_angstrom": 4.18, "mean_angstrom": 4.63, "film_atoms": 18, "film_atoms_near_the_least": 11, "near_means_within_angstrom": 0.35}, "Ni–O": {"least_angstrom": 1.96, "mean_angstrom": 2.56, "film_atoms": 18, "film_atoms_near_the_least": 9, "near_means_within_angstrom": 0.35}, "Ni–Zr": {"least_angstrom": 2.61, "mean_angstrom": 2.92, "film_atoms": 18, "film_atoms_near_the_least": 13, "near_means_within_angstrom": 0.35}}, "in_the_top_angstrom_of_a_cell_of_the_bare_face": "2 O and 1 Zr", "area_angstrom2": 105.5, "film_principal_strains": [0.0364, -0.0587], "angle_as_laid_between_film_shortest_in_plane_bond_and_face_shortest_repeat_degrees": 33.7, "k_mesh": [3, 2, 1], "electron_barrier_with_HSE06_edges_eV": 1.75, "ceramic_HSE06_gap_on_its_mesh_eV": 4.71, "barrier_range_over_the_middle_atoms_eV": 0.58, "barrier_definition": "The bulk's HSE06 conduction edge, lined up on the electrostatic potential at the slab's middle atoms, less the slab's r²SCAN+rVV10 Fermi level. The range is the span of those atoms' line-ups. That span is between single sites of a thin, relaxed slab, and isn't the mean's error. In 173 test designs the innermost atoms alone moved the mean by at most about 0.25 eV.", "bulk_HSE06_and_r2SCAN_edges_seconds_on_16_CPUs": 10, "structure_relaxed_by_PET_MAD": {"cell_angstrom": [[8.387, 0.0, 0.0], [0.0, 12.58, 0.0], [0.0, 0.0, 24.791]], "elements": ["Ba", "Ba", "Ba", "Ba", "Ba", "Ba", "O", "O", "O", "O", "O", "O", "Zr", "Zr", "Zr", "Zr", "Zr", "Zr", "O", "O", "O", "O", "O", "O", "O", "O", "O", "O", "O", "O", "Ba", "Ba", "Ba", "Ba", "Ba", "Ba", "O", "O", "O", "O", "O", "O", "Zr", "Zr", "Zr", "Zr", "Zr", "Zr", "O", "O", "O", "O", "O", "O", "O", "O", "O", "O", "O", "O", "Ni", "Ni", "Ni", "Ni", "Ni", "Ni", "Ni", "Ni", "Ni", "Ni", "Ni", "Ni", "Ni", "Ni", "Ni", "Ni", "Ni", "Ni", "Ni", "Ni", "Ni", "Ni", "Ni", "Ni", "Ni", "Ni", "Ni", "Ni", "Ni", "Ni", "Ni", "Ni", "Ni", "Ni", "Ni", "Ni", "Ni", "Ni", "Ni", "Ni", "Ni", "Ni", "Ni", "Ni", "Ni", "Ni", "Ni", "Ni", "Ni", "Ni", "Ni", "Ni", "Ni", "Ni", "Ni", "Ni", "Ni", "Ni", "Ni", "Ni", "Ni", "Ni", "Ni", "Ni", "Ni", "Ni", "Ni", "Ni", "Ni", "Ni", "Ni", "Ni"], "positions_angstrom": [[8.385, 12.576, 5.616], [8.385, 4.19, 5.616], [8.385, 8.383, 5.616], [4.192, 12.576, 5.616], [4.192, 4.19, 5.616], [4.192, 8.383, 5.616], [2.098, 2.1, 5.5], [2.098, 6.294, 5.5], [2.098, 10.487, 5.5], [6.292, 2.1, 5.5], [6.292, 6.294, 5.5], [6.292, 10.487, 5.5], [2.097, 2.097, 7.541], [2.097, 6.29, 7.541], [2.097, 10.483, 7.541], [6.29, 2.097, 7.541], [6.29, 6.29, 7.541], [6.29, 10.483, 7.541], [0.0, 2.097, 7.541], [0.0, 6.29, 7.541], [0.0, 10.483, 7.541], [4.193, 2.097, 7.541], [4.193, 6.29, 7.541], [4.193, 10.483, 7.541], [2.097, 0.0, 7.541], [2.097, 4.193, 7.541], [2.097, 8.387, 7.541], [6.29, 0.0, 7.541], [6.29, 4.193, 7.541], [6.29, 8.387, 7.541], [0.014, -0.026, 9.784], [0.034, 4.232, 9.771], [-0.019, 8.386, 9.719], [4.17, -0.011, 9.681], [4.182, 4.187, 9.689], [4.192, 8.378, 9.655], [2.204, 2.09, 9.795], [2.011, 6.156, 9.683], [1.983, 10.64, 9.681], [6.243, 2.119, 9.765], [6.387, 6.261, 9.689], [6.361, 10.512, 9.692], [2.143, 2.116, 11.864], [2.153, 6.354, 11.75], [2.121, 10.414, 11.739], [6.329, 2.12, 11.812], [6.236, 6.28, 11.734], [6.179, 10.496, 11.743], [8.42, 2.053, 11.826], [8.4, 6.327, 11.78], [8.339, 10.547, 11.766], [4.252, 2.345, 12.034], [4.2, 6.239, 11.419], [4.159, 10.489, 11.393], [2.031, -0.004, 11.886], [1.953, 4.208, 11.871], [2.101, 8.394, 11.383], [6.24, 0.031, 11.82], [6.492, 4.215, 11.848], [6.364, 8.383, 11.737], [10.978, 10.413, 14.269], [9.273, 8.717, 14.009], [11.362, 14.046, 14.274], [9.771, 12.481, 13.744], [8.152, 10.701, 13.667], [5.785, 10.096, 14.256], [12.421, 8.397, 14.165], [12.0, 17.487, 14.155], [9.792, 16.735, 13.733], [8.376, 14.636, 13.774], [6.617, 12.683, 13.733], [12.748, 11.985, 14.164], [10.601, 19.419, 14.272], [8.316, 18.837, 13.694], [6.84, 16.794, 13.775], [13.181, 15.377, 13.91], [6.866, 20.8, 13.624], [13.875, 18.885, 14.247], [12.614, 10.171, 15.904], [10.76, 8.697, 15.866], [13.131, 13.673, 15.791], [11.161, 12.279, 15.844], [9.316, 10.848, 15.792], [7.552, 9.412, 15.722], [5.685, 8.068, 15.814], [13.675, 16.977, 15.744], [11.659, 15.774, 15.808], [9.73, 14.426, 15.793], [8.066, 12.873, 15.61], [6.139, 11.637, 15.858], [12.21, 19.184, 15.886], [10.252, 17.783, 15.846], [8.383, 16.437, 15.659], [6.664, 14.9, 15.548], [8.849, 19.897, 15.827], [7.097, 18.463, 15.786], [10.998, 10.487, 17.558], [9.134, 9.089, 17.558], [11.464, 13.981, 17.558], [9.6, 12.584, 17.558], [7.737, 11.186, 17.558], [5.873, 9.788, 17.558], [12.396, 8.39, 17.558], [11.93, 17.476, 17.558], [10.066, 16.078, 17.558], [8.202, 14.68, 17.558], [6.339, 13.282, 17.558], [12.862, 11.885, 17.558], [10.532, 19.572, 17.558], [8.668, 18.174, 17.558], [6.805, 16.777, 17.558], [13.328, 15.379, 17.558], [7.271, 20.271, 17.558], [13.794, 18.873, 17.558], [12.629, 10.137, 19.291], [10.765, 8.74, 19.291], [13.095, 13.632, 19.291], [11.231, 12.234, 19.291], [9.367, 10.836, 19.291], [7.504, 9.438, 19.291], [5.64, 8.041, 19.291], [13.561, 17.126, 19.291], [11.697, 15.728, 19.291], [9.833, 14.331, 19.291], [7.97, 12.933, 19.291], [6.106, 11.535, 19.291], [12.163, 19.223, 19.291], [10.299, 17.825, 19.291], [8.436, 16.427, 19.291], [6.572, 15.03, 19.291], [8.902, 19.922, 19.291], [7.038, 18.524, 19.291]]}, "structure_relaxed_by_DFT": {"cell_angstrom": [[8.387, 0.0, 0.0], [0.0, 12.58, 0.0], [0.0, 0.0, 24.791]], "elements": ["Ba", "Ba", "Ba", "Ba", "Ba", "Ba", "O", "O", "O", "O", "O", "O", "Zr", "Zr", "Zr", "Zr", "Zr", "Zr", "O", "O", "O", "O", "O", "O", "O", "O", "O", "O", "O", "O", "Ba", "Ba", "Ba", "Ba", "Ba", "Ba", "O", "O", "O", "O", "O", "O", "Zr", "Zr", "Zr", "Zr", "Zr", "Zr", "O", "O", "O", "O", "O", "O", "O", "O", "O", "O", "O", "O", "Ni", "Ni", "Ni", "Ni", "Ni", "Ni", "Ni", "Ni", "Ni", "Ni", "Ni", "Ni", "Ni", "Ni", "Ni", "Ni", "Ni", "Ni", "Ni", "Ni", "Ni", "Ni", "Ni", "Ni", "Ni", "Ni", "Ni", "Ni", "Ni", "Ni", "Ni", "Ni", "Ni", "Ni", "Ni", "Ni", "Ni", "Ni", "Ni", "Ni", "Ni", "Ni", "Ni", "Ni", "Ni", "Ni", "Ni", "Ni", "Ni", "Ni", "Ni", "Ni", "Ni", "Ni", "Ni", "Ni", "Ni", "Ni", "Ni", "Ni", "Ni", "Ni", "Ni", "Ni", "Ni", "Ni", "Ni", "Ni", "Ni", "Ni", "Ni", "Ni"], "positions_angstrom": [[8.385, 12.576, 5.616], [8.385, 4.19, 5.616], [8.385, 8.383, 5.616], [4.192, 12.576, 5.616], [4.192, 4.19, 5.616], [4.192, 8.383, 5.616], [2.098, 2.1, 5.5], [2.098, 6.294, 5.5], [2.098, 10.487, 5.5], [6.292, 2.1, 5.5], [6.292, 6.294, 5.5], [6.292, 10.487, 5.5], [2.097, 2.097, 7.541], [2.097, 6.29, 7.541], [2.097, 10.483, 7.541], [6.29, 2.097, 7.541], [6.29, 6.29, 7.541], [6.29, 10.483, 7.541], [0.0, 2.097, 7.541], [0.0, 6.29, 7.541], [0.0, 10.483, 7.541], [4.193, 2.097, 7.541], [4.193, 6.29, 7.541], [4.193, 10.483, 7.541], [2.097, 0.0, 7.541], [2.097, 4.193, 7.541], [2.097, 8.387, 7.541], [6.29, 0.0, 7.541], [6.29, 4.193, 7.541], [6.29, 8.387, 7.541], [0.02, -0.027, 9.763], [0.03, 4.24, 9.754], [-0.024, 8.394, 9.718], [4.173, -0.0, 9.686], [4.176, 4.193, 9.684], [4.196, 8.382, 9.66], [2.202, 2.098, 9.776], [2.009, 6.16, 9.675], [1.979, 10.636, 9.671], [6.251, 2.119, 9.748], [6.374, 6.236, 9.674], [6.367, 10.534, 9.682], [2.143, 2.122, 11.827], [2.132, 6.358, 11.72], [2.12, 10.438, 11.713], [6.342, 2.125, 11.775], [6.233, 6.27, 11.704], [6.191, 10.5, 11.716], [8.423, 2.057, 11.844], [8.388, 6.341, 11.738], [8.346, 10.562, 11.754], [4.259, 2.321, 12.016], [4.188, 6.226, 11.416], [4.163, 10.516, 11.388], [2.033, 0.012, 11.831], [1.951, 4.209, 11.847], [2.092, 8.404, 11.387], [6.247, 0.042, 11.823], [6.498, 4.209, 11.848], [6.348, 8.385, 11.666], [10.952, 10.37, 14.285], [9.198, 8.692, 14.064], [11.339, 14.081, 14.306], [9.81, 12.452, 13.749], [8.121, 10.713, 13.697], [5.794, 10.131, 14.28], [12.451, 8.386, 14.158], [12.006, 17.472, 14.186], [9.766, 16.783, 13.759], [8.407, 14.625, 13.852], [6.557, 12.71, 13.797], [12.696, 11.972, 14.143], [10.588, 19.411, 14.29], [8.309, 18.889, 13.704], [6.875, 16.815, 13.838], [13.197, 15.371, 13.931], [6.814, 20.826, 13.595], [13.918, 18.891, 14.268], [12.608, 10.162, 15.909], [10.786, 8.665, 15.872], [13.115, 13.655, 15.798], [11.168, 12.27, 15.86], [9.339, 10.828, 15.836], [7.548, 9.415, 15.757], [5.681, 8.073, 15.833], [13.668, 16.979, 15.768], [11.674, 15.773, 15.847], [9.757, 14.395, 15.867], [8.067, 12.85, 15.66], [6.102, 11.644, 15.892], [12.224, 19.179, 15.889], [10.283, 17.778, 15.88], [8.414, 16.411, 15.739], [6.655, 14.891, 15.584], [8.865, 19.881, 15.878], [7.106, 18.444, 15.833], [11.003, 10.482, 17.606], [9.14, 9.084, 17.606], [11.469, 13.976, 17.606], [9.606, 12.578, 17.606], [7.742, 11.18, 17.606], [5.878, 9.783, 17.606], [12.401, 8.385, 17.606], [11.935, 17.47, 17.606], [10.072, 16.073, 17.606], [8.208, 14.675, 17.606], [6.344, 13.277, 17.606], [12.867, 11.879, 17.606], [10.538, 19.567, 17.606], [8.674, 18.169, 17.606], [6.81, 16.771, 17.606], [13.333, 15.374, 17.606], [7.276, 20.266, 17.606], [13.799, 18.868, 17.606], [12.634, 10.132, 19.339], [10.77, 8.734, 19.339], [13.1, 13.626, 19.339], [11.236, 12.229, 19.339], [9.373, 10.831, 19.339], [7.509, 9.433, 19.339], [5.645, 8.035, 19.339], [13.566, 17.121, 19.339], [11.702, 15.723, 19.339], [9.839, 14.325, 19.339], [7.975, 12.928, 19.339], [6.111, 11.53, 19.339], [12.168, 19.218, 19.339], [10.305, 17.82, 19.339], [8.441, 16.422, 19.339], [6.577, 15.024, 19.339], [8.907, 19.916, 19.339], [7.043, 18.519, 19.339]]}, "notes_on_the_results": {"warnings": ["The ceramic's top, from which the height is taken, is at its highest O, and 0.30 Å above the bare face's. Of the atoms in its outer 1 Å, 6 of 12 O have risen by 0.11 to 0.31 Å, 1 of 6 Zr has risen by 0.15 Å and 3 of 12 O have sunk by 0.30 to 0.33 Å. The rest have kept their heights within 0.1 Å."]}, "run_times": ["search of a film's placings with PET-MAD (132 atoms): 79 s on 16 vCPUs (Intel Xeon).", "r²SCAN+rVV10 relaxation of a slab (132 atoms): 373 s on 60 vCPUs (Intel Xeon).", "r²SCAN+rVV10 relaxation of a slab, 4 runs (60 to 72 atoms): 45 to 4,033 s each on 16 vCPUs (AMD EPYC, Intel Xeon).", "r²SCAN+rVV10 levels of a slab (132 atoms): 149 s on 60 vCPUs (AMD EPYC)."]}